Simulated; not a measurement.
{"formula": "ScTiCoIr", "space_group": "F-43m", "property": "plasma frequency and Fermi velocity", "method": {"name": "r²SCAN", "program": "The DFT code and BoltzTraP2 26.3.1", "known_error": "In our tests on 28 metals, its plasma frequencies missed the measured ones by 13% in the median and were mostly too high, most of all in the magnets Fe and FeSn, at 1.7 and 2.6 times the measured."}, "notes": ["BoltzTraP2 interpolated the bands from 286 irreducible k-points. The sums over the Fermi surface are at 300 K, without spin–orbit coupling. The plasma frequency is Drude's, unscreened. All electrons are taken to have one mean free path λ, which isn't calculated. Correlations that make electrons heavier are left out.", "These are the figures of the magnetic order that is given, and can change much with that order.", "The remaining notes are on the crystal's structure and ground state.", "r²SCAN puts the magnetic metals Cr, Fe and Co too low in energy beside many of their compounds, so one that has been made can seem unstable, most of all where that element is among its competing phases.", "r²SCAN can give a metal moments that are too large, or that the real one lacks, and can choose the wrong order."], "structure": {"cell": {"a": 6.241}, "sites": [["Sc", "4a", 0, 0, 0], ["Ti", "4b", 0.5, 0.5, 0.5], ["Co", "4c", 0.25, 0.25, 0.25], ["Ir", "4d", 0.75, 0.75, 0.75]], "relaxed_in": "r²SCAN", "starting_structure": "a calculated one from the Alexandria database"}, "values": {"plasma_frequency_eV": 3.29, "rms_fermi_velocity_1e5_m_per_s": 4.34, "resistivity_times_mean_free_path_1e-16_ohm_m2": 20.6, "spin_polarisation_of_current_percent": 82}, "ground_state": {"method": "r²SCAN", "program": "dft", "energy_above_hull_meV_per_atom": 32, "magnetic_order": "ferromagnetic"}, "notes_on_the_results": {"notes": ["The mean plasma frequency is 3.14 eV for the majority spin and 0.98 eV for the minority spin, which add in squares. In these sums the two spins have 0.29 and 0.04 states per eV and atom, with root-mean-square velocities of 4.41 and 3.83 × 10⁵ m/s. With one relaxation time, the current's spin polarisation is 82%, in favour of the majority spin."]}, "run_times": {"this_property": ["r²SCAN single point with band energies, 5 runs (4 atoms, 15×15×15 k-mesh, spin-polarised): from 17 s (bands at 56 k-points) to 32 s (bands at 320 k-points) on 4 vCPUs (AMD EPYC), summing to 2.0 min.", "BoltzTraP2, band interpolation and Boltzmann transport, 3 runs (4 atoms, 6 bands): from 6 s (120 irreducible k-points) to 8 s (286 irreducible k-points) on 4 vCPUs (Intel Xeon), summing to 21 s.", "Together these used 9.3 vCPU-minutes."]}}